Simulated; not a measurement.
{"material": "amorphous Si₃N₄", "defect": "In in place of Si", "method": "These results are calculated by density functional theory, in the hybrid HSE06 unless a key names another functional. The film is modelled by 6 periodic cells, with no surface, which were chosen from 32 for a low energy, a wide gap and few dangling bonds. First learned NEP potentials quenched them from the melt at about 20 K/ps and a chosen density, with springs against gas molecules, and the learned PET-MAD-S 1.6 annealed those. r²SCAN then aged each by keeping whichever of over 100 local disturbances lowered it, and r²SCAN+rVV10 relaxed it to zero stress. Plain r²SCAN then relaxed its atoms once more. Each site is a random Si atom of a cell. The film only relaxes about the defect, and isn't melted or annealed with it, so an impurity that was there during growth may be bonded otherwise. Our plane-wave PAW DFT code relaxed each charge at fixed volume and spin, first in r²SCAN (500 eV) from distorted starts and from the neighbouring charges' structures, and then in HSE06 (450 eV) from the best of those, at Γ. Spin–orbit coupling and zero-point motion are left out. Charged cells have Kumagai and Oba's correction, and vertical levels that of Gake et al., both in our own code, with the film's dielectric constants from perturbation theory in r²SCAN, at Γ in one to three of its cells.", "known_error": "In our tests, mostly on vacancies, H and main-group guests in oxides and nitrides, a site's thermodynamic level in HSE06 moved by 0.05 eV in VASP at the same structures (root mean square), by 0.2 in a cell four times as large, and by 0.2 with 60% more starts, which moved a mean of six sites by 0.1. Most hardly moved, and a few by 1 eV or more. Those starts moved HSE06's vertical levels by 0.4 eV, and formation energies in both HSE06 and r²SCAN by 0.2, apart from two sites in Si₃N₄. Where we compared them, HSE06's gaps of such cells lay from about 1.5 eV under measured ones (SiO₂ and AlN) to about 1 over (Nb₂O₅), so whether a level near an edge is in a real film's gap isn't settled.", "check_against_measurements": "We found no measured level of an identified defect in an amorphous nitride. In HSE06, eleven vertical levels in amorphous oxides were 0.9 eV from measured absorption, photoemission and detrapping energies (root mean square), which misses our bar of 0.6, though an absorption also has the attraction that these leave out. The error in a change was 1.2 eV, against 2.1 for predicting none. HSE06's thermodynamic levels in two silicate glasses failed against redox potentials in melts: under 80% of pairs were in order, and changes were worse than predicting none. A melt compensates each charge and these cells don't, and the errors follow the defect's charge, by about 1 eV for each unit.", "warnings": [], "definitions": "A level is the Fermi level at which two relaxed charges are equal in energy, whatever barrier lies between them. A vertical level keeps the atoms of its first charge, and has no attraction between electron and hole. Each method's edges are its own highest filled and lowest empty levels of the same cell with nothing added. They can be tail states, and they and the film's own traps can lie on the miscoordinated atoms that a fast quench leaves. U is the level at which a charge gains an electron less that at which it loses one. It is given only at sites where every carrier is on or beside the defect, and the spin on the In changes in both steps with no bond between anions made or broken, so its mean needn't be the difference of the mean levels. A carrier counts as spread if under about half of it lies in a sphere of 15 atoms' volume. So small a cell can't hold a shallow, hydrogen-like state. A state with no unpaired electron is spin-restricted. Each method has its own state of each charge, which is the lowest that it found, except that one with a spread carrier has to be 0.7 eV lower to count, and one with a carrier trapped elsewhere 0.5 eV. Charges that weren't tried can be lower, as the film itself can trap further carriers. A bond is any contact within 0.45 Å of the covalent radii's sum that no third atom bridges at over 80°. Formation energies have the Fermi level at the method's own valence edge, and exchange atoms with tetragonal In and Si. They leave out what the glass itself gained, where undoing the defect shows a gain. If the In held all the change, its formal valence would be the charge plus 4. An atom's spin or share is that in its Voronoi cell.", "charges_tried": ["0", "−1", "−2", "−3"], "site": "5 of 6", "place_angstrom": [8.56, 3.54, 10.53], "bonds_of_the_Si_that_was_there_in_r2scan": "N at 1.71, N at 1.72, N at 1.75, N at 1.77 Å", "the_host_cells_atoms_by_number_of_bonds_in_r2scan": {"N": {"3": 62, "4": 2}, "Si": {"4": 46, "5": 2}}, "structure_before_relaxing_made_from_the_r2scan_host": {"lattice_angstrom": [[10.525, -0.231, 0.111], [-0.231, 10.888, -0.115], [0.111, -0.115, 10.634]], "positions_angstrom": {"N1": [6.14, 2.13, 5.63], "N2": [4.15, 8.65, 9.41], "N3": [0.0, 9.87, 6.11], "N4": [9.1, 1.1, 1.69], "N5": [2.66, 4.14, 2.03], "N6": [0.7, 3.73, 5.88], "N7": [0.6, 5.98, 2.21], "N8": [2.1, 9.37, 7.78], "N9": [10.3, 8.04, 4.06], "N10": [5.44, 8.87, 4.57], "N11": [0.12, 5.37, 7.87], "N12": [2.52, 6.54, 8.42], "N13": [10.25, 6.74, 10.46], "N14": [2.95, 8.1, 3.12], "N15": [2.86, 10.4, 5.28], "N16": [4.92, 2.4, 8.09], "N17": [0.61, 7.28, 6.35], "N18": [9.26, -0.08, 9.71], "N19": [9.66, 2.34, 9.97], "N20": [4.09, 3.38, 10.2], "N21": [3.01, 10.22, 1.38], "N22": [3.93, 6.18, 0.25], "N23": [1.98, 7.76, 0.43], "N24": [7.97, 9.68, 3.12], "N25": [8.22, 8.2, 5.68], "N26": [0.35, 0.19, 3.72], "N27": [6.12, 10.61, 1.55], "N28": [1.26, 1.12, 6.49], "N29": [5.15, 4.62, 6.05], "N30": [10.47, 2.83, 3.38], "N31": [7.03, 5.16, 3.85], "N32": [1.1, 1.26, 0.99], "N33": [8.49, 5.02, 9.68], "N34": [3.44, 2.35, 5.84], "N35": [2.41, 1.85, 3.49], "N36": [1.78, 5.57, 4.56], "N37": [8.13, 8.81, 0.47], "N38": [6.83, 9.54, 8.66], "N39": [6.42, 5.4, 0.99], "N40": [5.69, 7.95, 1.97], "N41": [5.95, 7.3, 7.39], "N42": [8.55, 3.98, 1.61], "N43": [3.24, 7.78, 5.89], "N44": [8.38, 3.35, 5.62], "N45": [6.32, 7.19, 10.03], "N46": [8.67, 6.76, 2.26], "N47": [4.72, 10.14, 7.23], "N48": [7.15, 2.58, 10.06], "N49": [4.84, 0.74, 3.73], "N50": [4.03, 1.66, 1.36], "N51": [7.44, 1.88, 3.26], "N52": [3.21, 0.65, 9.47], "N53": [7.64, 5.71, 6.67], "N54": [7.04, 10.66, 5.75], "N55": [5.97, 4.81, 8.76], "N56": [2.23, 3.36, 8.13], "N57": [9.67, 5.49, 4.77], "N58": [7.55, 1.21, 7.78], "N59": [4.93, 3.42, 3.47], "N60": [4.44, 6.27, 3.86], "N61": [1.66, 4.91, 10.36], "N62": [8.75, 7.65, 8.43], "N63": [0.15, 9.09, 1.59], "N64": [9.34, 1.27, 5.51], "Si65": [6.0, 5.54, 7.22], "Si66": [1.6, 10.38, 6.49], "Si67": [8.34, 9.19, 9.41], "Si68": [9.95, 9.41, 3.14], "Si69": [3.11, 4.68, 0.42], "Si70": [2.07, 8.8, 1.75], "Si71": [3.39, 1.04, 4.69], "Si72": [2.76, 0.76, 0.57], "Si73": [5.68, 3.25, 9.38], "Si74": [6.94, 5.61, 9.91], "Si75": [6.44, 10.62, 7.35], "Si76": [1.4, 4.75, 3.05], "Si77": [4.68, 0.23, 2.08], "Si78": [7.62, 5.35, 2.2], "Si79": [7.73, 0.42, 2.46], "Si80": [8.31, 1.43, 9.26], "Si81": [0.03, 0.45, 5.46], "Si82": [3.52, 10.02, 8.53], "Si83": [10.05, 1.04, 0.24], "Si84": [0.92, 6.4, 0.55], "Si85": [4.72, 7.88, 3.34], "Si86": [3.43, 2.38, 8.95], "Si87": [5.4, 6.75, 0.8], "Si88": [5.9, 2.08, 3.99], "Si89": [7.67, 7.37, 7.05], "Si90": [4.92, 2.91, 6.47], "Si91": [7.75, 1.63, 6.09], "Si92": [7.14, 9.31, 4.81], "Si93": [3.21, 7.25, 9.87], "Si94": [9.61, 6.15, 8.97], "Si95": [9.91, 2.84, 5.18], "Si96": [3.59, 2.8, 2.58], "Si97": [9.41, 7.81, 1.01], "Si98": [4.15, 9.3, 5.74], "Si99": [8.1, 4.95, 5.23], "Si100": [0.47, 5.53, 5.91], "Si101": [5.34, 4.91, 4.3], "Si102": [8.87, 2.61, 2.54], "Si103": [2.08, 7.7, 7.17], "Si104": [0.91, 1.52, 2.78], "Si105": [9.96, 6.51, 3.39], "Si106": [2.89, 6.87, 4.43], "Si107": [6.92, 9.07, 1.65], "Si108": [1.61, 4.97, 8.63], "Si109": [10.02, 8.13, 5.72], "Si110": [5.72, 8.21, 8.82], "Si111": [1.89, 2.71, 6.55], "In112": [8.56, 3.54, 10.53]}}, "gap_in_hse06_ev": 4.1, "gap_in_r2scan_ev": 3.12, "levels": [{"charges": "0/−1", "above_valence_edge_in_hse06_ev": 0.69, "below_conduction_edge_in_hse06_ev": 3.41, "above_valence_edge_in_r2scan_ev": 0.21, "notes_on_hse06": ["Here the spin changes on the atoms beside the In, and hardly on the In itself."]}, {"charges": "−1/−2", "above_valence_edge_in_hse06_ev": 3.11, "below_conduction_edge_in_hse06_ev": 0.99, "above_valence_edge_in_r2scan_ev": 2.36, "notes_on_hse06": ["Here a carrier lies mainly on the film's atoms beyond the defect's first neighbours at charge −2, in a trap that the film has anyway or that the defect made."]}, {"charges": "−2/−3", "above_valence_edge_in_hse06_ev": 4.05, "below_conduction_edge_in_hse06_ev": 0.05, "above_valence_edge_in_r2scan_ev": 3.42, "notes_on_hse06": ["Here a carrier lies mainly on the film's atoms beyond the defect's first neighbours at charge −2 and −3, in a trap that the film has anyway or that the defect made."]}], "vertical_levels": [{"from_charge": "0", "to_charge": "−1", "above_valence_edge_in_hse06_ev": 1.7, "below_conduction_edge_in_hse06_ev": 2.4}], "gained_by_the_glass_itself_in_hse06_ev": 0.29, "gained_by_the_glass_itself_in_r2scan_ev": 0.31, "states_in_hse06": [{"charge": "0", "unpaired_electrons": 1, "carriers": "on or beside the defect", "lowest_of_the_charges_tried_at_fermi_levels": "below 0.69 eV", "formation_energy_in_r2scan_ev": 3.51, "bonds_of_the_added_In": "N at 2.01, N at 2.03, N at 2.10 Å", "atoms_with_most_spin": [{"atom": "N33", "spin": 0.6, "from_the_added_atom_angstrom": 2.1, "bonds": "Si at 1.68, Si at 1.72, In at 2.10 Å"}, {"atom": "N13", "spin": 0.25, "from_the_added_atom_angstrom": 3.0, "bonds": "Si at 1.72, Si at 1.74, Si at 1.75 Å"}], "other_minima": [{"uncorrected_energy_over_this_in_hse06_ev": 0.35, "unpaired_electrons": 1, "carriers": "some trapped elsewhere in the film"}, {"uncorrected_energy_over_this_in_hse06_ev": 0.37, "unpaired_electrons": 1}, {"uncorrected_energy_over_this_in_hse06_ev": 0.46, "unpaired_electrons": 1, "carriers": "some trapped elsewhere in the film"}], "unpaired_electrons_tried_in_either_method": [1], "starts": {"HSE06": 4, "r²SCAN": 16}, "largest_force_ev_per_angstrom": 0.015, "relaxed_positions_of_atoms_that_moved_over_0.15_angstrom": {"N1": [6.33, 2.12, 5.56], "N4": [8.95, 1.38, 1.55], "N19": [9.87, 2.09, 9.64], "N24": [7.97, 9.46, 3.2], "N26": [0.19, 0.27, 3.72], "N27": [6.05, 10.73, 1.35], "N30": [10.69, 2.85, 3.32], "N31": [6.94, 5.39, 3.85], "N33": [8.6, 5.23, 9.62], "N41": [6.06, 7.07, 7.41], "N42": [8.73, 4.2, 1.87], "N44": [8.53, 3.45, 4.52], "N48": [7.01, 2.01, 10.31], "N51": [7.05, 2.17, 2.75], "N53": [7.79, 5.48, 6.63], "N54": [7.08, 10.45, 5.84], "N55": [6.27, 4.52, 8.83], "N57": [9.72, 5.7, 4.81], "N59": [4.81, 3.44, 3.6], "N64": [9.29, 1.42, 5.64], "Si65": [6.18, 5.32, 7.26], "Si73": [5.75, 3.0, 9.47], "Si75": [6.4, 10.47, 7.42], "Si79": [7.2, 1.35, 1.27], "Si89": [7.75, 7.21, 7.02], "Si91": [7.68, 1.23, 6.11], "Si92": [7.17, 9.16, 4.75], "Si94": [9.72, 6.3, 8.87], "Si95": [10.0, 2.86, 5.02], "Si99": [8.16, 5.02, 5.01], "Si102": [8.68, 2.81, 2.8], "Si107": [6.97, 9.3, 1.75], "In112": [9.7, 3.8, 10.68]}}, {"charge": "−1", "unpaired_electrons": 0, "lowest_of_the_charges_tried_at_fermi_levels": "above 0.69 eV and below 3.11 eV", "formation_energy_in_r2scan_ev": 3.72, "correction_included_in_hse06_ev": 0.04, "bonds_of_the_added_In": "N at 2.02, N at 2.04, N at 2.04 Å", "unpaired_electrons_tried_in_either_method": [0], "starts": {"HSE06": 1, "r²SCAN": 15}, "largest_force_ev_per_angstrom": 0.023, "relaxed_positions_of_atoms_that_moved_over_0.15_angstrom": {"N1": [6.32, 2.12, 5.56], "N4": [8.94, 1.36, 1.55], "N18": [9.18, -0.2, 9.78], "N19": [9.86, 2.08, 9.65], "N24": [7.97, 9.45, 3.2], "N26": [0.18, 0.26, 3.72], "N27": [6.05, 10.72, 1.35], "N30": [10.68, 2.84, 3.32], "N31": [6.93, 5.38, 3.82], "N33": [8.55, 5.15, 9.51], "N41": [6.05, 7.07, 7.4], "N42": [8.75, 4.2, 1.87], "N44": [8.52, 3.44, 4.51], "N48": [6.99, 2.01, 10.3], "N51": [7.05, 2.16, 2.74], "N53": [7.75, 5.47, 6.61], "N54": [7.08, 10.45, 5.83], "N55": [6.12, 4.55, 8.82], "N57": [9.72, 5.69, 4.81], "N59": [4.81, 3.43, 3.59], "N64": [9.29, 1.41, 5.64], "Si65": [6.14, 5.32, 7.26], "Si73": [5.72, 3.01, 9.46], "Si75": [6.39, 10.46, 7.42], "Si79": [7.19, 1.34, 1.26], "Si89": [7.75, 7.19, 7.02], "Si91": [7.67, 1.22, 6.11], "Si92": [7.17, 9.15, 4.75], "Si95": [9.99, 2.86, 5.01], "Si99": [8.14, 5.01, 5.0], "Si102": [8.69, 2.8, 2.79], "Si107": [6.97, 9.28, 1.74], "Si110": [5.73, 8.05, 8.78], "In112": [9.61, 3.82, 10.63]}}, {"charge": "−2", "unpaired_electrons": 1, "carriers": "some trapped elsewhere in the film", "lowest_of_the_charges_tried_at_fermi_levels": "above 3.11 eV and below 4.05 eV", "formation_energy_in_r2scan_ev": 6.08, "correction_included_in_hse06_ev": 0.35, "bonds_of_the_added_In": "N at 2.02, N at 2.04, N at 2.07, N at 2.58 Å", "atoms_with_most_spin": [{"atom": "Si76", "spin": 0.59, "from_the_added_atom_angstrom": 4.1, "bonds": "N at 1.74, N at 1.75, N at 1.78 Å"}], "other_minima": [{"uncorrected_energy_over_this_in_hse06_ev": 0.1, "unpaired_electrons": 1}, {"uncorrected_energy_over_this_in_hse06_ev": 0.83, "unpaired_electrons": 1, "carriers": "on or beside the defect"}], "unpaired_electrons_tried_in_either_method": [1], "starts": {"HSE06": 3, "r²SCAN": 30}, "largest_force_ev_per_angstrom": 0.019, "relaxed_positions_of_atoms_that_moved_over_0.15_angstrom": {"N4": [8.79, 1.18, 1.36], "N7": [0.73, 6.11, 2.22], "N19": [9.84, 2.13, 9.65], "N24": [7.96, 9.46, 3.2], "N27": [5.94, 10.69, 1.32], "N30": [10.15, 2.39, 3.42], "N32": [0.96, 1.19, 1.0], "N33": [8.55, 5.14, 9.55], "N36": [1.86, 5.7, 4.64], "N42": [8.72, 4.04, 1.89], "N44": [8.31, 3.28, 5.44], "N48": [6.91, 2.01, 10.27], "N51": [7.05, 2.05, 2.77], "N55": [6.1, 4.59, 8.82], "N59": [4.79, 3.44, 3.55], "N64": [9.35, 1.25, 5.73], "Si65": [6.1, 5.4, 7.28], "Si68": [9.8, 9.34, 3.18], "Si73": [5.68, 3.03, 9.41], "Si76": [1.54, 4.86, 3.11], "Si79": [7.05, 1.29, 1.19], "Si83": [9.98, 0.95, 0.14], "Si102": [8.71, 2.49, 2.53], "Si104": [0.77, 1.42, 2.82], "Si107": [6.97, 9.3, 1.74], "In112": [9.73, 3.88, 10.65]}}, {"charge": "−3", "unpaired_electrons": 0, "carriers": "some trapped elsewhere in the film", "lowest_of_the_charges_tried_at_fermi_levels": "above 4.05 eV", "formation_energy_in_r2scan_ev": 9.5, "correction_included_in_hse06_ev": 1.13, "bonds_of_the_added_In": "N at 2.04, N at 2.06, N at 2.08, N at 2.54 Å", "trapped_pairs": [{"what": "a pair of electrons", "mainly_on": [{"atom": "Si76", "share": 0.47, "from_the_added_atom_angstrom": 3.9, "bonds": "N at 1.82, N at 1.84, N at 1.90 Å"}]}], "other_minima": [{"uncorrected_energy_over_this_in_hse06_ev": 0.06, "unpaired_electrons": 2}, {"uncorrected_energy_over_this_in_hse06_ev": 0.21, "unpaired_electrons": 0}], "unpaired_electrons_tried_in_either_method": [0, 2], "starts": {"HSE06": 3, "r²SCAN": 51}, "largest_force_ev_per_angstrom": 0.024, "relaxed_positions_of_atoms_that_moved_over_0.15_angstrom": {"N4": [8.76, 1.17, 1.34], "N5": [2.84, 4.3, 1.98], "N7": [0.77, 6.18, 2.21], "N19": [9.83, 2.14, 9.66], "N24": [7.97, 9.46, 3.2], "N26": [0.31, 0.06, 3.8], "N27": [5.93, 10.68, 1.31], "N30": [10.03, 2.25, 3.47], "N32": [0.95, 1.2, 1.01], "N33": [8.57, 5.13, 9.6], "N36": [1.85, 5.71, 4.64], "N42": [8.72, 4.03, 1.9], "N44": [8.3, 3.27, 5.46], "N48": [6.89, 2.0, 10.27], "N51": [7.02, 2.05, 2.75], "N55": [6.12, 4.58, 8.82], "N59": [4.78, 3.43, 3.57], "N64": [9.36, 1.26, 5.84], "Si65": [6.11, 5.39, 7.28], "Si68": [9.81, 9.35, 3.19], "Si73": [5.68, 3.03, 9.4], "Si74": [7.03, 5.48, 9.97], "Si79": [7.03, 1.29, 1.17], "Si83": [9.96, 0.95, 0.14], "Si84": [1.0, 6.55, 0.57], "Si88": [5.79, 2.06, 3.89], "Si102": [8.67, 2.47, 2.53], "Si104": [0.76, 1.44, 2.84], "Si107": [6.97, 9.31, 1.74], "In112": [9.79, 3.89, 10.69]}}]}